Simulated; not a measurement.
{"formula": "AuP2", "space_group": "Cmmm", "property": "electric field gradients and quadrupole couplings", "method": {"name": "r²SCAN", "program": "dft", "known_error": "These runs use's own PAW data, which differ from the ground state's."}, "notes": ["The gradients are for atoms at rest. Vzz is the tensor's principal value of largest size. A coupling is the size of eQVzz/h, for the isotope's tabulated quadrupole moment Q (Stone, IAEA, INDC(NDS)-0833, 2021).", "Spin–orbit coupling is left out, which can move the gradients at and beside Au. In our tests it moved some heavy elements' by next to nothing, and Bi's in Bi₂Se₃ by over half."], "caution": "Some of these results are doubtful; see the notes after them.", "values": {"sites": {"Au": {"Vzz_1e21_V_per_m2": 37.2, "asymmetry": 0.18, "Vzz_axis": "along a", "isotope": "197Au", "quadrupole_coupling_size_MHz": 492, "highest_NQR_line_MHz": 247}, "P": {"Vzz_1e21_V_per_m2": -4.46, "asymmetry": 0.24}}}, "structure": {"cell": {"a": 3.252, "b": 9.172, "c": 3.843}, "sites": [["Au", "2a", 0, 0, 0], ["P", "4j", 0, 0.1701, 0.5]], "relaxed_in": "r²SCAN", "starting_structure": "a calculated one from the Alexandria database"}, "ground_state": {"method": "r²SCAN", "program": "dft", "energy_above_hull_meV_per_atom": 56, "magnetic_order": "none"}, "notes_on_the_results": {"notes": ["By Löwdin's projections in the DFT code, Au's d orbitals hold 9.55 electrons, and dxy + dx²−y² − (dxz + dyz)/2 − dz² is −0.21, with z along the axis of Vzz. These counts move charge from anions to cations, so they compare only between sites with like neighbours, and to about 0.03 electron. A positive imbalance makes Vzz more positive, but uneven p orbitals, which aren't counted, often outweigh it.", "The gradient at Au is less sure than the known error says. Those of linear gold(I) were 11 to 38% too small, and those of square-planar gold(III) up to 1.9 mm/s off, most of all where the measured one is near zero.", "At P, a coarser mesh of k-points may change the gradient by up to a quarter, or by 0.04 × 10²¹ V/m² where it is small."]}, "run_times": {"this_property": ["r²SCAN single point with electric field gradients (3 atoms, 17,280 k-points): 27 s on 4 vCPUs (Intel Xeon).", "r²SCAN single point with electric field gradients on a coarser k-mesh as a check (3 atoms, 6,912 k-points): 65 s on 4 vCPUs (Intel Xeon).", "r²SCAN single point (3 atoms, 3,600 k-points): 19 s on 4 vCPUs (AMD EPYC).", "Together these used 7.4 vCPU-minutes."]}}